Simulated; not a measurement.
{"formula": "BaS", "space_group": "Fm-3m", "property": "the electronic and static permittivities, Born charges and optical vibrations at Γ", "method": {"name": "the dielectric response, starting from the crystal as relaxed in PBE+D3", "program": "our DFT code", "run_in": "PBE+D3", "as_run": ["Our DFT code calculated the response to a field and the vibrations at Γ by perturbation theory in PBE+D3, for the relaxed crystal."], "by_quantity": ["birefringence: PBE+D3, of the electrons alone, at long wavelengths; in size", "refractive index: PBE+D3, of the electrons alone, at long wavelengths"], "in_general": "Perturbation theory gives the electronic permittivity and, except in most magnets, the Born charges. Where it can't take the ground state's functional, another stands in. Harmonic vibrations give the ions' part. Against measurements, r²SCAN's electronic permittivity was typically 5% off (HSE06's 2%), at worst 31% high or 66% low, and the top frequency 3%. Across 120 crystals, r²SCAN's static permittivity was typically 4% off below 20, and 21% above. Our DFT code gives the electrons' response and force constants. A repeat uses VASP. Our own scripts take slopes where runs give only forces or Berry phases, impose symmetry and sum rules, find the modes, and apply Gonze and Lee's formulas."}, "notes": ["Our DFT code calculated the response to a field and the vibrations at Γ by perturbation theory in PBE+D3, for the relaxed crystal."], "structure": {"cell": {"a": 6.36}, "sites": [["Ba", "4a", 0, 0, 0], ["S", "4b", 0.5, 0.5, 0.5]], "relaxed_in": "PBE+D3", "starting_structure": "a measured one from the Crystallography Open Database"}, "values": {"electronic_permittivity": 4.82, "static_permittivity": 14.3, "refractive_index": 2.195, "birefringence": 0, "lowest_optical_vibration_at_Γ_in_cm⁻¹": 146, "highest_vibration_at_Γ_without_the_longitudinal_shift_in_cm⁻¹": 146, "highest_vibration_at_Γ_with_the_longitudinal_shift_in_cm⁻¹": 251}, "notes_on_the_results": {"notes": ["Electronic permittivity ε∞, with the ions held: 4.82. Well below the gap and above the vibrations, the mean gives a refractive index of 2.195.", "Born charges in e, as means over directions: Ba +2.61, S −2.61.", "Static permittivity, with the ions free and the cell held: 14.3. The ions' part comes from the vibration at 146 cm⁻¹, whose kinetic energy is 81% S and 19% Ba.", "Optical vibrations at Γ, without the longitudinal shift, in cm⁻¹: 146* (×3). Those marked * are infrared-active. With the field that a long polar wave brings, the highest frequency in any direction is 251 cm⁻¹."]}, "run_times": {"this_calculation": ["Our DFT code, PBE+D3 DFPT Γ-point phonons, permittivity and Born charges with their ground state (2 atoms, 6×6×6 k-mesh, 6×6×6 k-mesh for the field's response in a reduced basis): 24 s on 4 vCPUs (Intel Xeon)."]}}